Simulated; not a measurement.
{"formula": "Mg2ZnNpO6", "space_group": "R3", "property": "refractive index and optical absorption", "method": {"name": "r²SCAN by independent particles, moved to HSE06's gap, without excitons, local fields, phonons or spin–orbit coupling", "program": "dft", "known_error": "We have no test on magnets, and in our tests on 54 other crystals with direct gaps over 1.2 eV, it missed the refractive index measured below the gap by 3% on average."}, "notes": ["In a magnet one shift for all transitions is crude, and those within an ion's own shell, which colour many such crystals, are missing. With Np, spin–orbit coupling could lower the edge by anything from almost nothing to about 1.2 eV, and no value from this spectrum is corrected for that. If p, d or f levels of Np form a band edge, spin–orbit coupling mixes them, which can brighten a weak or forbidden transition, though not one that parity forbids. r²SCAN misplaces the f levels of Np, so the transitions from or to them are unreliable.", "Spin–orbit coupling, which is left out, splits a partly filled f shell, and may change the gap and this spectrum markedly.", "The onsets share the error of HSE06's gap. We have no test on such magnets, and in our tests on four magnetic dioxides of actinides HSE06 missed the measured gap by 0.3 eV on average.", "Coordinates of k are in the reciprocal axes of the conventional cell.", "The remaining notes are on the crystal's structure and ground state.", "A partly filled 5f shell has several states in r²SCAN, and a calculation can end in one that is up to 0.1 eV per atom above the lowest, with another gap and another ranking of the magnetic orders.", "The ground state's moments on neptunium are the spins alone, without the orbital moments that spin–orbit coupling brings. The real moments on neptunium, and their order, may be quite different, or they may vanish.", "r²SCAN puts the filled 5f levels of neptunium too high and the empty ones too low, so the real gap may be much wider than r²SCAN's, as it was by 1.5 to 2 eV in our tests of three dioxides.", "With spin–orbit coupling a gap in r²SCAN is usually too narrow, so it needn't be nearer the real one than the gap without.", "r²SCAN can choose the wrong magnetic order, or give one to a crystal that really has none."], "caution": "The crystal's structure or ground state is in some doubt; see the notes after the results.", "values": {"refractive_index_at_long_wavelengths": 2.05, "electronic_permittivity": 4.18, "refractive_index_at_589_nm": 2.1, "birefringence_at_long_wavelengths": 0.005, "birefringence_at_589_nm": 0.004, "abbe_number": 26, "onset_of_direct_absorption_at_1_per_μm_eV": 4.08, "onset_above_band_gap_eV": 0.54, "onset_of_direct_absorption_at_10_per_μm_eV": 4.67, "direct_absorption_at_589_nm_per_μm": 0, "efficiency_of_an_ideal_solar_cell_0.5_μm_thick_by_direct_absorption_percent": 0.0}, "structure": {"cell": {"a": 5.275, "c": 14.21}, "sites": [["Mg", "3a", 0, 0, 0], ["Mg", "3a", 0, 0, 0.4919], ["Zn", "3a", 0, 0, 0.2076], ["Np", "3a", 0, 0, 0.6983], ["O", "9b", 0.03, 0.3574, 0.7677], ["O", "9b", 0.033, 0.6672, 0.2704]], "relaxed_in": "r²SCAN", "starting_structure": "a calculated one from the Alexandria database"}, "ground_state": {"method": "r²SCAN", "program": "dft", "energy_above_hull_meV_per_atom": 47, "magnetic_order": "ferromagnetic", "kind_of_order_is_decided_in_this_method": false}, "notes_on_the_results": {"notes": ["Every transition is moved up by 1.85 eV, which makes the least direct gap 3.86 eV, as in HSE06. The band gap in HSE06 is 3.53 eV, and without a phonon or the flip of a spin nothing is absorbed between the two.", "The transition across r²SCAN's least direct gap, at the zone-boundary point k = (0, 0, 1.5), is forbidden or nearly so: its Kane energy 2|p|²/m is under 0.01 eV. No transition at that point up to 3.0 eV higher has a mean Kane energy of 1 eV.", "Up to 11 eV, the mean ε₂, smoothed by 0.1 eV, has peaks of 4.0 at 5.8 eV and 5.2 at 7.3 eV.", "The remaining notes are on the crystal's structure and ground state.", "The magnetic order is undecided, since the lowest states are too close to rank with confidence.", "The gap depends on the order: in r²SCAN and on the same k-points, another state, with opposed spins and no net moment, has a gap that is 0.07 eV wider."]}, "run_times": {"this_property": ["HSE06 single point with band energies, 2 runs (10 atoms, 4×4×4 k-mesh, bands at 1 k-point, spin-polarised): 51 to 89 s each on 16 vCPUs (Intel Xeon).", "PBEsol+U single point, 2 runs (10 atoms, 25 k-points, spin-polarised): 9 s each on 4 vCPUs (Intel Xeon).", "PBEsol+U search for the lowest filling of the orbitals (10 atoms, 25 k-points, spin-polarised, light settings): 63 s on 4 vCPUs (Intel Xeon).", "r²SCAN single point with independent-particle optics, 2 runs (10 atoms, 392 k-points, spin-polarised): 37 s (1 k-point for the optics, 27 empty bands) and 3.9 min (39 empty bands, k·p interpolation between the k-points) on 16 vCPUs (Intel Xeon).", "Together these used 1.9 vCPU-hours."]}}